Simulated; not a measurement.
{"formula": "C3H6N8O3", "space_group": "P2_1/c", "property": "band gap", "method": {"name": "HSE06, without phonons or spin–orbit coupling, but for the values that name the coupling", "program": "dft", "known_error": ""}, "values": {"band_gap_eV": 3.73, "gap_type": "direct", "valence_top_at": "Γ", "conduction_bottom_at": "Γ", "least_direct_gap_eV": 3.73, "band_gap_with_spin_orbit_eV": 3.73}, "structure": {"cell": {"a": 6.716, "b": 17.262, "c": 6.507, "beta": 110.39}, "sites": [["C", "4e", 0.0667, 0.1757, 0.3264], ["C", "4e", 0.0673, 0.0938, 0.294], ["C", "4e", 0.2438, 0.0486, 0.2834], ["H", "4e", 0.2988, 0.1239, 0.8324], ["H", "4e", 0.3199, 0.6117, 0.7296], ["H", "4e", 0.3823, 0.6711, 0.5504], ["H", "4e", 0.4676, 0.1301, 0.298], ["H", "4e", 0.4593, 0.5366, 0.229], ["H", "4e", 0.4937, 0.6864, 0.8272], ["O", "4e", 0.0304, 0.0239, 0.7634], ["O", "4e", 0.3055, 0.7032, 0.2869], ["O", "4e", 0.3986, 0.092, 0.785], ["N", "4e", 0.0408, 0.7046, 0.6836], ["N", "4e", 0.0963, 0.5483, 0.2359], ["N", "4e", 0.107, 0.7217, 0.2182], ["N", "4e", 0.1668, 0.2066, 0.8813], ["N", "4e", 0.1796, 0.5237, 0.748], ["N", "4e", 0.2386, 0.221, 0.3889], ["N", "4e", 0.4408, 0.0729, 0.3096], ["N", "4e", 0.4395, 0.6451, 0.706]], "relaxed_in": "r²SCAN+rVV10", "starting_structure": "a measured one from the Crystallography Open Database"}, "ground_state": {"method": "r²SCAN+rVV10", "program": "dft", "energy_above_hull_meV_per_atom": 489, "band_gap_eV": 2.8, "magnetic_order": "none"}, "notes_on_the_results": {"notes": ["Spin–orbit coupling doesn't change the gap in r²SCAN on this structure, and so is taken not to change HSE06's."]}, "run_times": {"this_property": ["HSE06 single point with band energies (80 atoms, 16 k-points, bands at 4 k-points): 55 s on 32 vCPUs (Intel Xeon).", "r²SCAN single point, 2 runs (80 atoms): 9 s (16 k-points) and 26 s (60 k-points) on 16 vCPUs (Intel Xeon).", "r²SCAN single point with band energies, 2 runs (80 atoms, 16 k-points): 16 s (bands at 5 k-points) and 24 s (bands at 51 k-points) on 16 vCPUs (Intel Xeon).", "r²SCAN+SOC single point with band energies (80 atoms, 16 k-points, with a search for the band edges over many further k-points): 62 s on 16 vCPUs (Intel Xeon).", "Together these used 66 vCPU-minutes.", "Of these, the runs added for a study of the band edges with spin–orbit coupling (methods run: r²SCAN, r²SCAN+SOC) used 37 vCPU-minutes.", "A calculation may also rest on runs that weren't added for it."]}}